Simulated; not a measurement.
{"formula": "HoPO4", "space_group": "I4_1/amd", "property": "the elastic constants, and the bulk, shear and Young's moduli", "method": {"name": "small strains, starting from the crystal as relaxed in rVV10", "program": "VASP 6.6.1", "run_in": "rVV10", "as_run": ["VASP strained the relaxed crystal, in rVV10."], "in_general": "The cell is strained slightly along each independent direction, its atoms are relaxed, and the elastic constants are read from the stresses, in the ground state's own method and magnetic order. The moduli are Hill's means for a dense polycrystal at 0 K. They say how a perfect crystal gives at first, and nothing of when it yields or breaks. Our DFT code, VASP or ABINIT gives the forces and stresses, and our own scripts fit the constants to them. Outside our DFT code they also relax the atoms, and they correct VASP's stress for its cutoff.", "caveats": ["Our PAW files hold the 4f electrons of Ho in the core, as those of a trivalent ion, so its 4f moments and levels are left out unless a method treats that shell by name."]}, "notes": ["VASP strained the relaxed crystal, in rVV10."], "caution": "Some of these results are doubtful; see the notes after them.", "structure": {"origin_choice": 2, "cell": {"a": 6.92, "c": 6.086}, "sites": [["Ho", "4a", 0, 0.75, 0.125], ["P", "4b", 0, 0.25, 0.375], ["O", "16h", 0, 0.0742, 0.2147]], "relaxed_in": "rVV10", "starting_structure": "a measured one from the Crystallography Open Database"}, "values": {"bulk_modulus_in_GPa": 149, "shear_modulus_in_GPa": 65, "Young's_modulus_in_GPa": 171}, "notes_on_the_results": {"notes": ["Elastic constants in GPa (atoms relaxed under strains of about 1%, x along a and y in the plane of a and b): C₁₁ = 283, C₁₂ = 29.5, C₁₃ = 97.8, C₃₃ = 358, C₄₄ = 74.3, C₆₆ = 18.3.", "A polycrystal, by Hill's mean: bulk modulus 149 GPa, shear modulus 65.1 GPa, Young's modulus 171 GPa, Poisson's ratio 0.31. The crystal is so anisotropic that the mean is only a rough guide, since Reuss's and Voigt's bounds put the shear modulus between 50.3 and 80.0 GPa."]}, "run_times": {"this_calculation": ["The learned potential PET-OMat, finite-difference Hessian to precondition DFT's relaxation, 4 runs (12 atoms): 10 to 12 s each on 4 vCPUs (AMD EPYC), summing to 45 s.", "VASP, rVV10 relaxation in a fixed cell for the elastic constants, 4 runs (12 atoms, 5×5×5 k-mesh): from 77 s (2 steps) to 3.9 min (3 steps) on 16 vCPUs (AMD EPYC), summing to 9.5 min.", "Together these used 2.6 vCPU-hours."]}}